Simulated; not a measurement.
{"formula": "LiI", "space_group": "Fm-3m", "property": "the electronic and static permittivities, Born charges and optical vibrations at Γ", "method": {"name": "the dielectric response, starting from the crystal as relaxed in r²SCAN+D4", "program": "our DFT code", "run_in": "r²SCAN+D4", "as_run": ["Our DFT code calculated the response to a field by perturbation theory in r²SCAN, and the vibrations at Γ from displacements in r²SCAN+D4, for the relaxed crystal."], "by_quantity": ["birefringence: r²SCAN, of the electrons alone, at long wavelengths; in size", "electronic permittivity: r²SCAN", "refractive index: r²SCAN, of the electrons alone, at long wavelengths"], "in_general": "Perturbation theory gives the electronic permittivity and, except in most magnets, the Born charges. Where it can't take the ground state's functional, another stands in. Harmonic vibrations give the ions' part. Against measurements, r²SCAN's electronic permittivity was typically 5% off (HSE06's 2%), at worst 31% high or 66% low, and the top frequency 3%. Across 120 crystals, r²SCAN's static permittivity was typically 4% off below 20, and 21% above. Our DFT code gives the electrons' response and force constants. A repeat uses VASP. Our own scripts take slopes where runs give only forces or Berry phases, impose symmetry and sum rules, find the modes, and apply Gonze and Lee's formulas."}, "notes": ["Our DFT code calculated the response to a field by perturbation theory in r²SCAN, and the vibrations at Γ from displacements in r²SCAN+D4, for the relaxed crystal."], "values": {"electronic_permittivity": "3.85 (in r²SCAN)", "static_permittivity": 17.0, "refractive_index": "1.961 (in r²SCAN)", "birefringence": "0 (in r²SCAN)", "lowest_optical_vibration_at_Γ_in_cm⁻¹": 134, "highest_vibration_at_Γ_without_the_longitudinal_shift_in_cm⁻¹": 134, "highest_vibration_at_Γ_with_the_longitudinal_shift_in_cm⁻¹": 281}, "structure": {"cell": {"a": 5.985}, "sites": [["Li", "4a", 0, 0, 0], ["I", "4b", 0.5, 0.5, 0.5]], "relaxed_in": "r²SCAN+D4", "starting_structure": "a measured one from the Crystallography Open Database"}, "notes_on_the_results": {"notes": ["Electronic permittivity ε∞, with the ions held: 3.85. Well below the gap and above the vibrations, the mean gives a refractive index of 1.961.", "Born charges in e, as means over directions: Li +1.30, I −1.30.", "Static permittivity, with the ions free and the cell held: 17.0. The ions' part comes from the vibration at 134 cm⁻¹, whose kinetic energy is 95% Li.", "Optical vibrations at Γ, without the longitudinal shift, in cm⁻¹: 134* (×3). Those marked * are infrared-active. With the field that a long polar wave brings, the highest frequency in any direction is 281 cm⁻¹."]}, "run_times": {"this_calculation": ["Our DFT code, r²SCAN+D4 finite-difference Γ-point phonons with their ground state (2 atoms, 6×6×6 k-mesh): 7 s on 4 vCPUs (Intel Xeon).", "Our DFT code, r²SCAN DFPT permittivity and Born charges with their ground state (2 atoms, 6×6×6 k-mesh, 6×6×6 k-mesh for the field's response in a reduced basis): 18 s on 4 vCPUs (Intel Xeon).", "Together these used 1.7 vCPU-minutes."]}}